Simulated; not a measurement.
{"formula": "MgTeO4", "space_group": "P2/c", "property": "point defect", "of": {"defect": "Te on Mg's site"}, "method": {"name": "r²SCAN supercell at one k-point, searched from several starting structures in PBEsol, relaxed in VASP, given its energies by single points in our DFT code, corrected for its size, and set against HSE06's band edges", "program": "VASP 6.6.1 for the supercells' structures, with our DFT code for their energies, our DFT code for the band edges and the permittivity, and pydefect 0.10.1 for the correction", "known_error": "This sort of defect wasn't checked systematically, but donors' levels deeper than 0.1 eV were 0.4 eV from measured ones on average, and anion vacancies' 0.6 eV; formation energies were 0.5 eV off for Schottky and Frenkel pairs, nearly all in halides, and a like calculation of neutral oxygen vacancies was 0.8 eV off. All those tests but the oxygen vacancies' had VASP's energies for the supercells, and not our DFT code's. The cells weren't relaxed again in our DFT code, which would usually change the energies only slightly."}, "notes": ["Charges from +4 to +2 were calculated, in a supercell of 96 atoms whose images lie 10.9 Å apart. There, at one mean-value k-point, away from Γ, VASP relaxed eleven defect structures with PBEsol, and then, with r²SCAN, the best at each charge that the defect held. A relaxation stops, often at its first step in the second functional, once it is predicted to gain under 4 meV more in the first or 8 meV in the second, and that gain is counted. One that runs out of steps may have up to 50 meV left. The size correction (after Kumagai and Oba) uses a static permittivity of 8.5 to 11.0 by axis.", "The remaining notes are on the crystal's structure and ground state.", "The gap in r²SCAN is typically 20 to 30% too narrow, by our tests."], "caution": "Some of these results are doubtful; see the notes after them.", "values": {"host_band_gap_eV": 3.62, "stable_charges": [2], "further_charges_may_be_stable": true, "transition_levels": [], "formation_energy_with_fermi_level_at_valence_band_top_eV": {"+2": -2.73}, "formation_energy_with_fermi_level_in_mid_gap_eV": 0.88, "growth_for_these_energies": {"chemical_potentials_from_elements_at_0_K_eV": {"Te": -1.35, "Mg": -5.38}, "in_equilibrium_with": ["solid Mg₃TeO₆ from the Materials Project", "solid Mg₂Te₃O₈ from the Materials Project"]}}, "structure": {"cell": {"a": 4.689, "b": 5.599, "c": 5.038, "beta": 93.11}, "sites": [["Mg", "2e", 0, 0.1525, 0.25], ["Te", "2f", 0.5, 0.6662, 0.25], ["O", "4g", 0.24, 0.1229, 0.5949], ["O", "4g", 0.2818, 0.395, 0.0665]], "relaxed_in": "r²SCAN", "starting_structure": "a calculated one from the Materials Project"}, "ground_state": {"method": "r²SCAN", "program": "our DFT code", "energy_above_hull_meV_per_atom": 0, "magnetic_order": "none"}, "notes_on_the_results": {"notes": ["Aligned by the mean electrostatic potential, HSE06's valence-band top lies 0.88 eV below r²SCAN's, and its conduction-band bottom 0.30 eV above r²SCAN's, whose gap is 2.43 eV with the supercell's settings. These values leave out spin–orbit coupling, which hardly changes the ground state's gap. Unless it is said below, a deep level stays put while those edges move, so its depth changes by that edge's shift.", "The formation energies and levels are from single points in our DFT code with r²SCAN, at the same k-point, on the structures that VASP relaxed: the perfect cell's and the defect's at charges of +4, +3 and +2. The elements' energies are our DFT code's too, as the chemical potentials are. The structures, the spins, the orbitals that decide which states count, the band masses and the relaxation that follows a capture are VASP's. So are r²SCAN's own gap and band edges above.", "At a charge of +4, it has 6 O at 1.93 to 1.97 Å, where Mg had 6 O at 2.02 to 2.14 Å. At a charge of +2, it has 6 O at 2.05 to 2.26 Å, where Mg had 6 O at 2.02 to 2.14 Å.", "By these energies the crystal can't form from O₂ at 1000 K and 1 bar (−1.10 eV for O), so the growth that needs the least of that gas is taken, whether or not it is the best.", "The following capture's numbers are only for information, and aren't settled, since the energy of one of its two charges isn't. At a charge of +4 the defect can capture an electron from the conduction-band bottom, which frees 2.43 eV. The atoms then move, by 1.8 amu^½ Å in mass-weighted distance, and give 0.82 eV to phonons, so the emission peaks at 1.61 eV. Of that relaxation, 0.22 eV is the correction for the cell's size, mostly for the ions' polarisation beyond it. The motion and its forces are only those within the cell. By the forces that set off that motion, the phonons' mean energy is 55 meV, and so the Huang–Rhys factor is 15. That makes the band 0.50 eV wide at half its height in the cold, and 0.56 eV at 300 K. The two states' parabolas cross 0.79 eV up, which is the classical barrier to capture without light. Any error in HSE06's gap passes into these energies. This capture is at the level (+4/+3), 1.18 eV above the valence-band top and 2.43 eV below the conduction-band bottom. That isn't among the levels above, since the state at a charge of +3 misses being stable by 0.14 eV where it comes nearest. In that state, with one unpaired electron and 69% of the atoms' spin on one Te and four O, it has 6 O at 2.01 to 2.14 Å, where Mg had 6 O at 2.02 to 2.14 Å.", "No run was made at a negative charge, since the search stops where PBEsol shows no level of the defect's own for more electrons, so such a state isn't ruled out. No search was made for a distortion that traps its electron on the host's atoms, and one so light is taken to stay free.", "At a charge of +4, but for the move of the valence-band top to HSE06's, holes are bound hardly more deeply than in the perfect crystal, if at all, and may lie on the host. So that charge isn't counted. Whether a charge more positive than +2 is stable isn't known, since that turns on an energy that this method can't give. No charge more negative than +2 was calculated. The defect may rearrange again to take more carriers, so which of those are stable isn't known.", "These numbers aren't settled, and are only for information. With the Fermi level at the valence-band top, the formation energy came out at −4.83 eV at a charge of +4, −3.65 eV at +3, 0.65 eV at +1 and 4.21 eV at 0. Counted from the valence-band top, the runs put the level (+4/+2) at 1.05 eV, the level (+2/+1) at 3.39 eV and the level (+1/0) at 3.56 eV.", "With the Fermi level less than 1.37 eV above the valence-band top its energy is below zero, so it would form until it had pushed the Fermi level back.", "Only the nearest neighbours are listed, so longer bonds may be left out. HSE06 often makes so wide a gap too narrow, by a few tenths of an eV or, in the widest, by over 2 eV, so levels may lie further from one edge or both than is given, and one just inside the true gap may be missed. The edges' error also passes into the formation energies of charged states, and of those with a shallow or localised carrier."]}, "run_times": {"this_property": ["Our DFT code, r²SCAN single point (12 atoms, 72 k-points): 8 s on 4 vCPUs (Intel Xeon Platinum 8488C).", "Our DFT code, HSE06 single point with band energies (12 atoms, 72 k-points, bands at 1 k-point): 50 s on 16 vCPUs (Intel Xeon).", "Our DFT code, r²SCAN single point with band energies (12 atoms, 160 k-points, bands at 4 k-points): 12 s on 4 vCPUs (Intel Xeon).", "Our DFT code, r²SCAN DFPT Γ-point phonons, permittivity and Born charges with their ground state (12 atoms, 108 k-points, further k-points of its own for the field's response): 76 s on 4 vCPUs (AMD EPYC).", "pydefect, finite-size charge corrections, 16 runs: 2 to 3 s each on 4 vCPUs, summing to 42 s.", "Our DFT code, r²SCAN single point, 4 runs (96 atoms, 1 k-point): from 36 s (charged cell) to 76 s (spin-polarised, charged cell) on 4 vCPUs (Intel Xeon), summing to 3.3 min.", "Its runs, timed or not, include those on the perfect crystal, and any on an element, but not those behind its hull of competing phases."]}}